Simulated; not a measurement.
{"formula": "Sb4Te3", "space_group": "R-3m", "property": "plasma frequency and Fermi velocity", "method": {"name": "r²SCAN+rVV10", "program": "The DFT code and BoltzTraP2 26.3.1", "known_error": "In our tests on 28 metals, its plasma frequencies missed the measured ones by 13% in the median and were mostly too high, most of all in the magnets Fe and FeSn, at 1.7 and 2.6 times the measured."}, "notes": ["The remaining notes are on the crystal's structure and ground state.", "The ground state's two gaps alone don't show whether spin–orbit coupling has inverted the bands."], "caution": "Some of these results are doubtful; see the notes after them.", "structure": {"cell": {"a": 4.304, "c": 42.137}, "sites": [["Sb", "6c", 0, 0, 0.1485], ["Sb", "6c", 0, 0, 0.2868], ["Te", "3a", 0, 0, 0], ["Te", "6c", 0, 0, 0.4201]], "relaxed_in": "r²SCAN+rVV10", "starting_structure": "a calculated one from the Materials Cloud three-dimensional crystals database, as copied in the data set Massive Atomic Diversity"}, "values": {"plasma_frequency_eV": null, "rms_fermi_velocity_1e5_m_per_s": null, "resistivity_times_mean_free_path_1e-16_ohm_m2": null}, "ground_state": {"method": "r²SCAN+rVV10", "program": "dft", "energy_above_hull_meV_per_atom": 6, "magnetic_order": "none"}, "notes_on_the_results": {"notes": ["BoltzTraP2 interpolated the bands from 1909 irreducible k-points. The sums over the Fermi surface are at 300 K, without spin–orbit coupling. The plasma frequency is Drude's, unscreened. All electrons are taken to have one mean free path λ, which isn't calculated. Correlations that make electrons heavier are left out. The figures below failed a check, so they are only a guide, and aren't given as values.", "The plasma frequency is 0.79 eV in the ab plane and 0.45 along c, with a root mean square of 0.69. The root-mean-square velocity is 4.47 × 10⁵ m/s.", "The resistivity times λ is 410 × 10⁻¹⁶ Ω m² in the ab plane and 1100 along c, with a harmonic mean of 520. A product of over 999 isn't given as a value, since it is only rough, and the k-mesh's noise can make it far too low.", "These figures aren't settled: between the two densest k-meshes that were used, the lowest, the middle and the highest plasma frequency differ by 0.08, 0.16 and 0.16 eV, and their root mean square by 19%.", "These figures fail our check of the slopes at some points, where the interpolated ones are about 11% too shallow.", "The remaining notes are on the crystal's structure and ground state.", "The ground state's bands, in r²SCAN+rVV10, touch or overlap only slightly, and that functional can close a real gap."]}, "run_times": {"this_property": ["r²SCAN+rVV10 single point with band energies (7 atoms, 98 k-points, bands at 49 k-points): 30 s on 4 vCPUs (AMD EPYC).", "r²SCAN+rVV10 single point with band energies, 8 runs (7 atoms, 98 k-points): from 5 s (bands at 111 k-points) to 48 s (bands at 1,909 k-points) on 16 vCPUs (AMD EPYC), summing to 2.1 min.", "BoltzTraP2, band interpolation and Boltzmann transport, 5 runs (7 atoms): from 3 s (4 bands, 49 irreducible k-points) to 20 s (4 bands, 1,909 irreducible k-points) on 4 vCPUs (AMD EPYC), summing to 35 s.", "Together these used 39 vCPU-minutes."]}}